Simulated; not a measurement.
{"formula": "RbTbSe2", "space_group": "R-3m", "property": "electronic permittivity and Born charges", "method": {"name": "HSE06 perturbation theory, with the ions held, on the structure from r²SCAN+rVV10", "program": "our DFT code", "known_error": "In our tests of HSE06 on 19 crystals without moments, the electronic permittivity was typically 2% from the measured one, and at worst 35% too low, but no tested crystal had 4f in the core."}, "notes": ["The indices and the reflectance, at normal incidence, hold well below the gap and above the vibrations, and the polarisability is by Clausius and Mossotti's relation. A single permittivity is a mean over directions, and the single index and the reflectance follow from the mean electronic permittivity. The principal indices are listed lowest first, and the birefringence is their spread.", "Tensors have x along a and y in the plane of a and b, and a Born tensor is that of the atom at its site's listed position, with a row for each direction of the field.", "The structure's stability wasn't tested in HSE06.", "The remaining notes are on the crystal's structure and ground state.", "Tb is calculated as trivalent, with its 4f electrons held in the core, so their moment and levels are left out. Its PAW file is pslibrary's, regenerated with an added f projector that was set by agreement with VASP.", "The gap in r²SCAN+rVV10 is usually too narrow, but the 4f levels that are left out, above all Pr's and Tb's, can really lie inside a wide gap, and make the real one narrower still."], "caution": "Some of these results are doubtful; see the notes after them.", "values": {"electronic_permittivity": 4.87, "refractive_index": 2.21, "principal_refractive_indices": [2.04, 2.284, 2.284], "birefringence": 0.244, "reflectance_below_the_gap": 0.142, "electronic_polarisability_Å3_per_formula_unit": 16.3, "electronic_permittivity_tensor": [[5.22, 0, 0], [0, 5.22, 0], [0, 0, 4.16]], "born_charges_e": [{"site": "Rb", "mean": 1.3, "tensor": [[1.02, 0, 0], [0, 1.02, 0], [0, 0, 1.86]]}, {"site": "Tb", "mean": 3.46, "tensor": [[4.28, 0, 0], [0, 4.28, 0], [0, 0, 1.83]]}, {"site": "Se", "mean": -2.38, "tensor": [[-2.65, 0, 0], [0, -2.65, 0], [0, 0, -1.84]]}]}, "structure": {"cell": {"a": 4.207, "c": 23.691}, "sites": [["Rb", "3a", 0, 0, 0], ["Tb", "3b", 0, 0, 0.5], ["Se", "6c", 0, 0, 0.2327]], "relaxed_in": "r²SCAN+rVV10", "starting_structure": "a measured one from the Crystallography Open Database"}, "ground_state": {"method": "r²SCAN+rVV10", "program": "our DFT code", "energy_above_hull_meV_per_atom": 0, "magnetic_order_without_4f_moments": "none"}, "notes_on_the_results": {"notes": ["The field's k-mesh was a little too coarse. So HSE06's response is corrected by two thirds of the change that r²SCAN shows from that mesh to a converged one, since HSE06's electronic permittivity changed by about that share in our tests. Uncorrected, the mean electronic permittivity is 4.76."]}, "run_times": {"this_property": ["Our DFT code, HSE06 single point (4 atoms, 49 k-points): 16 s on 16 vCPUs (AMD EPYC).", "Our DFT code, HSE06 DFPT permittivity and Born charges with their ground state (4 atoms, 49 k-points): 6.7 min on 16 vCPUs (AMD EPYC).", "Our DFT code, r²SCAN DFPT permittivity and Born charges with their ground state, 2 runs (4 atoms): 35 s (49 k-points) and 2.4 min (196 k-points, 256-point k-mesh for the field's response in a reduced basis, 672-point k-mesh for the sum of the electric susceptibility) on 4 vCPUs (AMD EPYC).", "Together these used 2.1 vCPU-hours."]}}